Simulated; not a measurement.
{"formula": "Y4ZnInO", "space_group": "Cmcm", "property": "relaxed structure and formation energy", "method": {"name": "r²SCAN", "program": "dft", "known_error": "On alloys and other crystals with few anions or none in our tests, it missed measured formation enthalpies by 0.05 eV per atom and volumes by 1.5% on average. Its competing phases and elements may have used any of our builds. Put on one zero, their energies agreed within 0.13 meV per atom in nine of ten, but about one magnetic run in fifty ended in another state."}, "notes": ["A learned potential took the relaxation's first steps, and DFT finished it. No distortion of lower symmetry was looked for, except any that an order of spins or orbitals brings, so the crystal may be unstable against one.", "The hull is built from a list of measured and predicted phases of these elements, in the same method. Most of those were relaxed by a learned potential and then loosely by DFT, which in a few left the potential's cell as it was.", "In our tests the cohesive energies of 22 transition metals missed by 0.4 eV per atom on average, and a compound carries its elements' errors in proportion.", "The states at the Fermi level are averaged over about 0.1 eV.", "A label such as Y1 counts that element's sites, in the structure's order.", "Our list of phases has no other structure of this formula, so none was compared."], "values": {"formation_energy_eV_per_atom": -1.156, "energy_above_hull_meV_per_atom": 93, "cohesive_energy_eV_per_atom": 4.47, "band_gap_eV": 0.0, "states_at_fermi_level_per_eV_per_atom": 0.45, "unenhanced_sommerfeld_coefficient_mJ_per_K2_per_mol_of_atoms": 1.06, "density_g_per_cm3": 5.45, "volume_Å3_per_atom": 24.01, "magnetic_order": "none", "dimensions_of_bonding": 3, "is_polar": false, "nearest_neighbours_Å": {"Y–O": 2.31, "Y–Zn": 2.98, "Y–In": 3.06}, "neighbours": {"Y1": "1 O at 2.95 Å, 3 Zn (1 at 2.98 and 2 at 3.38 Å), 2 In at 3.34 Å and 4 Y at 3.68 Å", "Y2": "1 O at 2.55 Å, 3 In (1 at 3.06 and 2 at 3.30 Å), 2 Zn at 3.32 Å and 4 Y at 3.51 Å", "Y3": "2 O at 2.31 Å (180° apart), 2 Zn at 3.07 Å, 2 In at 3.17 Å and 8 Y at 3.26 to 3.68 Å", "Zn": "9 Y at 2.98 to 3.38 Å", "In": "9 Y at 3.06 to 3.34 Å", "O": "6 Y (4 at 2.31, 1 at 2.55 and 1 at 2.95 Å) [OY₆ octahedron, uneven bonds]"}, "lowest_mixture_of_other_formulas": [{"formula": "Y3In2", "space_group": "I4/mcm", "share_of_atoms": 0.357, "formation_energy_eV_per_atom": -0.592, "structure_is_by_analogy": true}, {"formula": "Y2Zn", "space_group": "Pnma", "share_of_atoms": 0.357, "formation_energy_eV_per_atom": -0.273, "structure_is_from": "OQMD"}, {"formula": "Y2O3", "space_group": "Ia-3", "share_of_atoms": 0.238, "formation_energy_eV_per_atom": -3.871, "structure_is_from": "the Materials Project"}, {"formula": "YZn", "space_group": "Pm-3m", "share_of_atoms": 0.048, "formation_energy_eV_per_atom": -0.385, "structure_is_from": "the Materials Project"}], "energy_above_that_mixture_meV_per_atom": 93}, "structure": {"cell": {"a": 6.524, "b": 15.747, "c": 6.543}, "sites": [["Y", "4c", 0, 0.0678, 0.25], ["Y", "4c", 0, 0.4175, 0.25], ["Y", "8d", 0.25, 0.25, 0], ["Zn", "4c", 0, 0.8788, 0.25], ["In", "4c", 0, 0.6119, 0.25], ["O", "4c", 0, 0.2555, 0.25]], "relaxed_in": "r²SCAN", "before_relaxation": {"source": "a calculated one from the Alexandria database", "space_group": "Cmcm", "cell": {"a": 6.568, "b": 15.78, "c": 6.585}, "sites": [["Y", "4c", 0, 0.0687, 0.25], ["Y", "4c", 0, 0.4177, 0.25], ["Y", "8d", 0.25, 0.25, 0], ["Zn", "4c", 0, 0.8788, 0.25], ["In", "4c", 0, 0.612, 0.25], ["O", "4c", 0, 0.2541, 0.25]]}}, "notes_on_the_results": {"notes": ["The formation energy is relative to hcp Y (ferromagnetic in r²SCAN, unlike the real metal; the moments lower that metal by about 40 meV per Y atom), hcp Zn, tetragonal In and O₂ molecules.", "No lower state came from starting with parallel or opposed spins. The first, coarse run had moments, which died in the relaxation."]}, "run_times": {"relaxation_and_ground_state": ["The learned potential PET-MAD, first guess at the structure, which DFT may not use (14 atoms): 16 s on 4 vCPUs (AMD EPYC).", "r²SCAN single point, 2 runs (14 atoms): 31 s (36 k-points, spin-polarised) and 36 s (120 k-points, light settings) on 4 vCPUs (Intel Xeon).", "r²SCAN single point, 9 runs: from 10 s (14 atoms, 120 k-points, spin-polarised, light settings) to 87 s (28 atoms, 60 k-points, spin-polarised, light settings) on 16 vCPUs (Intel Xeon), summing to 4.6 min.", "r²SCAN relaxation, 2 runs (14 atoms, 120 k-points, spin-polarised, 6 steps): 29 to 32 s each on 16 vCPUs (Intel Xeon).", "r²SCAN single point with band energies (14 atoms, 144 k-points, bands at 133 k-points): 19 s on 16 vCPUs (Intel Xeon).", "Together these used 1.7 vCPU-hours."]}}